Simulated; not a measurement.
{"formula": "ZnZr(SO4)3", "space_group": "R3c", "property": "spin–orbit splittings at the band edges", "method": {"name": "r²SCAN with spin–orbit coupling", "program": "dft", "known_error": "In our tests on 11 semiconductors with no atom heavier than tellurium, r²SCAN's split-off energies were typically 5% under the measured ones (in Carrier and Wei, arXiv:cond-mat/0403409), while its gaps are usually too narrow, and its spin splittings have had only one test against measurement (Sakano et al., arXiv:1205.3005)."}, "notes": ["The bands, and so the gap, were made self-consistent with spin–orbit coupling, with no atom moved.", "Coordinates of k are in the reciprocal axes of the conventional cell.", "The remaining notes are on the crystal's structure and ground state.", "The gap in r²SCAN is typically 20 to 30% too narrow, by our tests."], "values": {"r²SCAN_gap_without_the_coupling_eV": 4.67, "r²SCAN_gap_with_the_coupling_eV": 4.66, "valence_top_at": "Γ", "conduction_bottom_at": "near k = (0, 0.48, 0.96)", "valence_spin_splitting_meV": 0, "conduction_spin_splitting_meV": 1, "conduction_spin_splitting_coefficient_α_eV_Å": "under 0.05"}, "structure": {"cell": {"a": 8.74, "c": 22.583}, "sites": [["Zn", "6a", 0, 0, 0.0005], ["Zr", "6a", 0, 0, 0.2105], ["S", "18b", 0.0121, 0.2945, 0.1021], ["O", "18b", 0.0285, 0.2083, 0.7615], ["O", "18b", 0.0384, 0.2132, 0.0501], ["O", "18b", 0.1534, 0.4644, 0.8222], ["O", "18b", 0.1598, 0.4693, 0.112]], "relaxed_in": "r²SCAN", "starting_structure": "a calculated one from the Materials Project"}, "ground_state": {"method": "r²SCAN", "program": "dft", "energy_above_hull_meV_per_atom": 0, "magnetic_order": "none"}, "notes_on_the_results": {"notes": ["Without the coupling, neither edge is a threefold level that lies clear of the other bands, so no split-off energy is given.", "Spins at the valence edge: the band's two branches lie within 1 meV of each other. At Γ the level is fourfold, or nearly, so no one linear coefficient describes it.", "Spins at the conduction edge: the band's two branches lie within 1 meV of each other. Near the zone-boundary point k = (0, 0.5, 1) they have no splitting that is linear in k, or one with a coefficient under 0.05 eV Å. The fit gives about 0.025, which is too small to be resolved here."]}, "run_times": {"this_property": ["r²SCAN+SOC single point with band energies (34 atoms, 25 k-points, with a search for the band edges over many further k-points): 81 s on 16 vCPUs (AMD EPYC)."]}}